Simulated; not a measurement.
{"formula": "Ba5SrS6", "space_group": "C2/m", "property": "spin–orbit splittings at the band edges", "method": {"name": "r²SCAN with spin–orbit coupling", "program": "dft", "known_error": "In our tests on 11 semiconductors with no atom heavier than tellurium, r²SCAN's split-off energies were typically 5% under the measured ones (in Carrier and Wei, arXiv:cond-mat/0403409), while its gaps are usually too narrow, and its spin splittings have had only one test against measurement (Sakano et al., arXiv:1205.3005)."}, "notes": ["The bands, and so the gap, were made self-consistent with spin–orbit coupling, with no atom moved.", "The crystal has an inversion, which with time reversal keeps every level twofold, so no band's spins are split.", "Coordinates of k are in the reciprocal axes of the conventional cell.", "The remaining notes are on the crystal's structure and ground state.", "The gap in r²SCAN+rVV10 is typically 20 to 30% too narrow, by our tests."], "structure": {"cell": {"a": 7.757, "b": 13.432, "c": 7.753, "beta": 109.51}, "sites": [["Ba", "2a", 0, 0, 0], ["Ba", "4g", 0, 0.3328, 0], ["Ba", "4h", 0, 0.1666, 0.5], ["Sr", "2d", 0, 0.5, 0.5], ["S", "4i", 0.2572, 0, 0.7452], ["S", "8j", 0.2439, 0.3378, 0.7451]], "relaxed_in": "r²SCAN+rVV10", "starting_structure": "a calculated one from the Alexandria database"}, "values": {"r²SCAN_gap_without_the_coupling_eV": 2.59, "r²SCAN_gap_with_the_coupling_eV": 2.54, "valence_top_at": "Γ", "conduction_bottom_at": "zone-boundary point k = (0.5, 0.5, −0.5)", "valence_split_off_energy_eV": 0.13, "valence_spin_splitting_meV": 0, "valence_spin_splitting_coefficient_α_eV_Å": 0, "conduction_spin_splitting_meV": 0, "conduction_spin_splitting_coefficient_α_eV_Å": 0}, "ground_state": {"method": "r²SCAN+rVV10", "program": "dft", "energy_above_hull_meV_per_atom": 10, "magnetic_order": "none"}, "notes_on_the_results": {"notes": ["Without the coupling, the valence edge at Γ has three levels within 2.6 meV. With it, the second pair of levels there lies 1.2 meV lower than the first, and the third 133 meV lower. That fits one threefold level which the crystal field has split, with a split-off energy of 132 meV, though the levels' orbitals weren't examined.", "Without the coupling, the conduction edge isn't a threefold level that lies clear of the other bands, so it gets no split-off energy."]}, "run_times": {"this_property": ["r²SCAN single point (12 atoms, 3×3×3 k-mesh): 9 s on 4 vCPUs (AMD EPYC).", "r²SCAN single point (12 atoms, 5×5×5 k-mesh): 12 s on 16 vCPUs (AMD EPYC).", "r²SCAN single point with band energies, 2 runs (12 atoms, 3×3×3 k-mesh): 10 s (bands at 81 k-points) and 13 s (bands at 45 k-points) on 16 vCPUs (AMD EPYC).", "r²SCAN single point with band energies (12 atoms, 3×3×3 k-mesh, bands at 11 k-points): 11 s on 4 vCPUs (AMD EPYC).", "r²SCAN+SOC single point with band energies (12 atoms, 3×3×3 k-mesh, with a search for the band edges over many further k-points): 14 s on 16 vCPUs (AMD EPYC).", "Together these used 14 vCPU-minutes."]}}